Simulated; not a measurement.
{"formula": "CuCl", "space_group": "F-43m", "property": "a U for most anions' p and metals' d shells, and the gap", "method": {"name": "ACBN0, starting from the crystal as relaxed in r²SCAN", "program": "Octopus 16.4; Quantum ESPRESSO 7.5", "run_in": "PBEsol+U by ACBN0", "as_run": ["Octopus calculated a U, less its J, for each shell below, from its own orbitals and occupations by ACBN0, self-consistently in PBEsol, without spin or spin–orbit coupling and with no atom moved."], "by_quantity": ["band gap: PBEsol with ACBN0's U's"], "in_general": "ACBN0 gives most anions' p shells and most metals' filled or filling d shells a U, from their Hartree–Fock energy, self-consistently in PBEsol without spin–orbit coupling. Its orbitals aren't orthogonalised, which can change gaps by 1 eV. A magnet starts from its ground state's order, and its orbitals' states aren't searched. On 67 crystals, four magnetic, our tests missed measured gaps by 0.5 eV on average, and by up to 2.4. Octopus calculates the U's and the bands, and Quantum ESPRESSO checks the gap with the same U's. Our own scripts read the gaps from them."}, "notes": ["Octopus calculated a U, less its J, for each shell below, from its own orbitals and occupations by ACBN0, self-consistently in PBEsol, without spin or spin–orbit coupling and with no atom moved.", "Hubbard U: Cu 3d 8.66 and Cl 3p 3.06 eV. No other shell gets one. A state counts towards a U by its share on that shell, so the U is smaller, often by half, where the shell's band mixes with another.", "The band edges were sought on the k-mesh, and at the ground state's own edges and nearest valleys."], "structure": {"cell": {"a": 5.357}, "sites": [["Cu", "4a", 0, 0, 0], ["Cl", "4c", 0.25, 0.25, 0.25]], "relaxed_in": "r²SCAN", "starting_structure": "a measured one from the Crystallography Open Database"}, "values": {"band_gap_by_ACBN0_in_eV": 2.65, "mean_U_of_the_most_electronegative_anion's_p_shell_by_ACBN0_in_eV": 3.1}, "notes_on_the_results": {"notes": ["Band gap: those U's give 2.65 eV (Quantum ESPRESSO, which checks it, gives 2.66 eV). It is direct. In plain PBEsol, on the same structure, the gap is 0.47 eV."]}, "run_times": {"this_calculation": ["Octopus, PBEsol ACBN0 self-consistent DFT+U ground state with a second run without U (2 atoms, 4×4×4 k-mesh, 22×22×22 real-space grid): 54 s on 16 vCPUs (AMD EPYC)."]}}